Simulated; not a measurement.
{"formula": "Lu2CI2", "space_group": "R-3m", "property": "relaxed structure and formation energy", "method": {"name": "r²SCAN+rVV10", "program": "our DFT code", "known_error": "On layered crystals in our tests, it missed measured formation enthalpies by 0.08 eV per atom and volumes by 1.9% on average. Its competing phases and elements may have used any of our builds. Put on one zero, their energies agreed within 0.13 meV per atom in nine of ten, but about one magnetic run in fifty ended in another state."}, "notes": ["The values with spin–orbit coupling rest on a further run, with no atom moved. All the others leave it out. In our tests on six compounds, our DFT code and VASP differed by 0.01 eV per atom on average in the coupling's effect on the formation energy.", "The hull is built from a list of measured and predicted phases of these elements, in the same method. Most of those were relaxed by a learned potential and then loosely by DFT, which in a few left the potential's cell as it was.", "The formation energy is relative to hcp Lu (ferromagnetic in r²SCAN+rVV10, unlike the real metal; the moments lower that metal by about 25 meV per Lu atom), graphite and solid I₂.", "With spin–orbit coupling a gap in r²SCAN+rVV10 is usually too narrow, so it needn't be nearer the real one than the gap without."], "caution": "Some of these results are doubtful; see the notes after them.", "values": {"formation_energy_eV_per_atom": -1.171, "energy_above_hull_meV_per_atom": 0, "cohesive_energy_eV_per_atom": 5.13, "band_gap_eV": 0.65, "gap_is_direct": false, "least_direct_gap_eV": 1.27, "density_g_per_cm3": 8.11, "volume_Å3_per_atom": 25.2, "magnetic_order": "none", "formation_energy_with_spin_orbit_eV_per_atom": -1.159, "band_gap_with_spin_orbit_eV": 0.37, "least_direct_gap_with_spin_orbit_eV": 1.22, "dimensions_of_bonding": 2, "is_polar": false, "nearest_neighbours_Å": {"Lu–C": 2.51, "Lu–I": 3.03}, "neighbours": {"Lu": "3 C at 2.51 Å, 3 I at 3.03 Å and 3 Lu at 3.31 Å [LuC₃I₃ octahedron, angles 77 to 97°]", "C": "6 Lu at 2.51 Å", "I": "3 Lu at 3.03 Å"}, "lowest_mixture_of_other_formulas": [{"formula": "Lu6C2I7", "space_group": "C2/m", "share_of_atoms": 0.758, "formation_energy_eV_per_atom": -1.211, "structure_is_by_analogy": true}, {"formula": "Lu15C19", "space_group": "P4/mnc", "share_of_atoms": 0.149, "formation_energy_eV_per_atom": -0.544, "structure_is_from": "the Materials Project"}, {"formula": "Lu2CI3", "space_group": "Pnnm", "share_of_atoms": 0.092, "formation_energy_eV_per_atom": -1.243, "structure_is_by_analogy": true}], "energy_above_that_mixture_meV_per_atom": -56}, "structure": {"cell": {"a": 3.76, "c": 30.87}, "sites": [["Lu", "6c", 0, 0, 0.3739], ["C", "3a", 0, 0, 0], ["I", "6c", 0, 0, 0.2243]], "relaxed_in": "r²SCAN+rVV10", "before_relaxation": {"source": "a calculated one, made by putting other elements into a structure from the Materials Project or the Crystallography Open Database and relaxing it with the learned potential PET-OMat", "space_group": "R-3m", "cell": {"a": 3.786, "c": 33.085}, "sites": [["Lu", "6c", 0, 0, 0.3713], ["C", "3a", 0, 0, 0], ["I", "6c", 0, 0, 0.231]]}}, "notes_on_the_results": {"notes": ["DFT reaches this structure both by itself and after a learned potential has taken the relaxation's first steps. No distortion of lower symmetry was looked for, except any that an order of spins or orbitals brings, so the crystal may be unstable against one.", "With a gap as narrow as this crystal's, r²SCAN+rVV10 can put the wrong valley lowest, as it does in Ge.", "Through its 3 C and 3 I, Lu shares edges with 9 Lu, and corners with 3 Lu (Lu–C–Lu 180°).", "The strongest bonds, judged by their lengths, form layers, and the shortest contact between those is I–I at 4.17 Å.", "Another structure of this formula, one built by analogy with a form of Y₂CI₂, in space group P-3m1, is level with the crystal, and has nearly the same volume.", "The relaxed crystal is itself among the listed phases, one built by analogy with a form of Lu₂CCl₂.", "No moments survive from a start with parallel spins.", "The band gap is indirect, from Γ to the zone-boundary point k = (0.5, 0, 0.5). The least direct gap lies at the zone-boundary point k = (0.5, 0, 0.5). Here k is in the reciprocal axes of the conventional cell.", "At its size, the gap in r²SCAN+rVV10 is typically 20 to 40% too narrow, by our tests, and can be under half the real one."]}, "run_times": {"relaxation_and_ground_state": ["Our DFT code, r²SCAN+rVV10 single point, 4 runs (5 atoms): from 6 s to 10 s (both of those: 392 k-points) on 4 vCPUs, summing to 34 s.", "Our DFT code, r²SCAN+rVV10 relaxation, 4 runs (5 atoms): from 6 s (100 k-points, 5 steps) to 26 s (169 k-points, 7 steps) on 4 vCPUs, summing to 54 s.", "Our DFT code, r²SCAN+rVV10 single point with band energies, 2 runs (5 atoms, 169 k-points): 13 s (bands at 8 k-points) and 25 s (bands at 112 k-points) on 4 vCPUs (Intel Xeon).", "Our DFT code, r²SCAN+rVV10 single point (5 atoms, 100 k-points): 8 s on 4 vCPUs (Intel Xeon).", "Our DFT code, r²SCAN+rVV10+SOC single point with band energies (5 atoms, 100 k-points, bands at 8 k-points): 18 s on 4 vCPUs (Intel Xeon).", "Our DFT code, r²SCAN+rVV10+SOC single point with band energies (5 atoms, 100 k-points, with a search for the band edges over many further k-points): 10 s on 16 vCPUs (Intel Xeon).", "Together these used 13 vCPU-minutes."]}}